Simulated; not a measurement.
{"formula": "CrB2", "space_group": "P6/mmm", "property": "vacancy", "of": {"defect": "Cr vacancy", "charge": 0}, "method": {"name": "r²SCAN supercell, relaxed in a fixed cell", "program": "dft", "known_error": "In 25 pure metals the vacancy's energy was 0.3 eV from the measured one on average and up to 1.1 eV off; no alloy or metallic compound was checked, and of magnetic compounds only two oxides, whose O vacancies were 0.3 and 0.9 eV too high."}, "notes": ["It is in an antiferromagnetic supercell of 96 atoms that repeats every 10.0 Å.", "In the compound the chemical potential of Cr is at most its element's, and wherever it is lower, the vacancy costs less by as much.", "The remaining notes are on the crystal's structure and ground state.", "A non-collinear magnetic order, of which none was calculated, may be lower.", "r²SCAN can give a metal moments that are too large, or that the real one lacks, and can choose the wrong order."], "caution": "The crystal's structure or ground state is in some doubt; see the notes after the results.", "values": {"formation_energy_with_its_atom_put_in_its_element_eV": 1.39, "the_same_with_no_atom_moved_eV": 1.56, "element_as": "antiferromagnetic bcc Cr (space group Im-3m)", "change_of_net_moment_muB": 1.0}, "structure": {"cell": {"a": 2.965, "c": 3.082}, "sites": [["Cr", "1a", 0, 0, 0], ["B", "2d", "1/3", "2/3", 0.5]], "relaxed_in": "r²SCAN", "starting_structure": "a measured one from the Crystallography Open Database"}, "ground_state": {"method": "r²SCAN", "program": "dft", "energy_above_hull_meV_per_atom": 0, "magnetic_order": "antiferromagnetic"}, "notes_on_the_results": {"notes": ["Relaxing moves the nearest atoms: 12 B by 0.03 Å inwards on average.", "A learned potential (PET-OMat) gave DFT its first guess, and found no other low minimum by pushing the atoms around this vacancy.", "The remaining notes are on the crystal's structure and ground state.", "In its magnetic order, a distortion strains the crystal by up to 0.5%, which is averaged out in the structure that is given."]}, "run_times": {"this_property": ["The learned potential PET-OMat, relaxations of a supercell with a vacancy (95 atoms, 1 defect position): 47 s on 16 vCPUs (AMD EPYC).", "r²SCAN relaxation in a fixed cell, 2 runs (3×3×3 k-mesh, spin-polarised, 4 steps): 49 s (95 atoms) and 51 s (96 atoms) on 16 vCPUs (AMD EPYC).", "r²SCAN single point, 3 runs (spin-polarised): from 8 s (6 atoms, 3,072 k-points) to 2.4 min (95 atoms, 192 k-points) on 16 vCPUs (AMD EPYC), summing to 3.1 min.", "r²SCAN single point (6 atoms, 432 k-points, spin-polarised): 6 s on 4 vCPUs (AMD EPYC).", "Together these used 89 vCPU-minutes.", "Its runs, timed or not, include those on the perfect crystal, but not any shared ones behind its element's energy."]}}